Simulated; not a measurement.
{"material": "amorphous SiO₂/largely crystalline HfO₂ with an oxide layer of 50% B and 50% Zr", "family": "dipole layers between amorphous silica and largely crystalline hafnia", "design": {"dopant": "B", "codopant": "Zr", "share": 50}, "added_cations_1e14_per_cm2": {"B": 3.63, "Zr": 3.63}, "method": "Learned potentials made this structure. NEP89 quenched the two films, and PET-MAD relaxed them, and then, with every mass set to 25 u, melted the middle of the stack at 5000 K, held it at 3200 K for 4.5 ps, cooled it to 1400 K in 9 ps and then to 100 K, and relaxed it. r²SCAN at 500 eV (PAW, Γ point, dipole correction) then relaxed it for up to 12 steps, towards 0.12 eV/Å. Atoms tagged 0 stayed where the potentials put them, and those tagged 2 moved as one body. The undoped stacks' and crystalline oxides' values were calculated beforehand in the DFT code, with the same PAW files. A threshold shift is the vacuum step of a blank, which is the same stack with a layer of HfO₂, less this stack's.", "check_against_measurements": "This method missed its check: for six elements, differences between mean shifts were 0.32 V off, where 0.25 was allowed and predicting no change gives 0.44. That supports a large change's direction, and not its size. The other quantities are unchecked. No measured shift was compared for B. No measured shift was compared for Zr.", "limits": "There is no silicon channel, gate metal or fixed charge, and the layer was put at the interface by hand. The potentials have no explicit long-range electrostatics. PET-MAD's energies favour large dipoles more than r²SCAN's do, so it probably exaggerates differences between layers. The slab's free faces can set its gap. The melt's height is fixed by an assumed volume for each oxide, which the added thickness mostly repeats.", "note": "This is one small glass. Its step scatters from glass to glass by 0.6 to 1.2 V, depending on the layer, so only the mean of many is a prediction. A state's shares are as the DFT code divides it among the atoms, and another division would give other shares.", "zero_of_the_shifts": "The blank only adds HfO₂ to HfO₂, which should shift nothing, yet its vacuum step lies 0.26 ± 0.05 V from that of the stack with no layer, for an unknown cause. So the zero of these shifts is unsure by about that much, and those from the blank were mostly more negative than the measured ones. This layer's mean shift is negative from the blank and positive from the stack with no layer, so the calculation doesn't show which way it moves a threshold.", "threshold_shift_of_all_cells_V": {"mean": -0.126, "standard_error": 0.064, "cells": 127, "mean_from_the_stack_with_no_layer": 0.138}, "r2SCAN": {"vacuum_step_hafnia_less_silica_eV": -0.14, "slab_gap_eV": 3.861, "highest_filled_state_shares": {"O": 0.94, "Si": 0.0, "Hf": 0.06, "B": 0.0, "Zr": 0.0}, "lowest_empty_state_shares": {"O": 0.46, "Si": 0.07, "Hf": 0.09, "B": 0.01, "Zr": 0.37}, "threshold_shift_V": -1.15, "largest_force_left_eV_per_angstrom": 0.111, "dopants": {"B": {"effective_coordination_number": 2.95, "oxygen_bond_angstrom": 1.372, "share_of_its_oxygens_on_Si": 0.25, "share_of_its_oxygens_on_Hf": 0.58}, "Zr": {"effective_coordination_number": 4.62, "oxygen_bond_angstrom": 2.05, "share_of_its_oxygens_on_Si": 0.12, "share_of_its_oxygens_on_Hf": 0.65}}, "Si_O_Si_bridges": 46, "oxygens_on_one_Si": 4, "O_O_bonds": 0}, "structure_from_the_learned_potentials": {"cell_angstrom": [10.5, 10.5, 29.0], "elements": "O O O Si O Si Si Si Si O O O Si O O Si O O Si O Si O O Si O Si O Si O Si O O O O O Si O O Si O Si O O O O O O Si O O O O O O O Si O Si Si Si Si O Si O O O O O Si O O O O Hf O Hf Hf O O O O O O O O O Hf Hf O O O Hf O Hf O O O O Hf O Hf O O O Hf O Hf Hf O O O O Hf Hf Hf O Hf Hf O Hf O O O Hf Hf Hf O O O Hf O Hf O O O O O O O O Hf O O O O B O O O O B Zr Zr O O O O Zr O O B Zr O O B O", "tags": "1010011110010111110000110000100011111101010100100001000111101011010101002212212212222111212111222221221121112122122111121111221212211121211112221111111111111111111111", "positions_angstrom": [[3.887, 5.435, 11.852], [8.64, 5.703, 7.588], [2.115, 9.739, 9.265], [5.654, 4.928, 6.778], [6.681, 10.021, 8.888], [5.96, 0.948, 9.16], [0.728, 4.286, 11.976], [2.68, 6.563, 11.981], [1.781, 4.922, 9.221], [6.353, 4.644, 8.225], [8.553, 8.902, 7.47], [1.447, 2.817, 12.344], [1.719, 0.686, 8.569], [8.174, 0.755, 12.475], [8.287, 6.243, 11.892], [9.132, 10.319, 11.578], [4.56, 0.731, 9.993], [0.158, 0.384, 11.846], [2.967, 1.622, 6.0], [2.766, 3.223, 5.689], [8.082, 9.222, 8.967], [2.188, 3.916, 8.058], [7.843, 7.845, 9.803], [1.381, 1.351, 11.466], [8.873, 7.211, 5.441], [7.969, 4.474, 8.435], [9.904, 9.843, 5.429], [2.728, 4.519, 6.642], [9.675, 4.162, 12.308], [0.227, 0.651, 5.97], [0.451, 7.987, 6.81], [4.494, 1.259, 5.506], [5.105, 2.022, 12.242], [9.008, 10.194, 9.932], [8.441, 4.478, 9.952], [2.778, 8.266, 9.497], [1.421, 1.631, 9.869], [6.212, 7.717, 11.893], [8.563, 2.838, 6.047], [2.777, 0.734, 11.995], [8.208, 5.837, 6.017], [6.756, 1.994, 10.144], [2.876, 1.287, 7.594], [7.075, 3.842, 12.071], [8.455, 3.114, 7.661], [5.592, 3.574, 5.913], [9.217, 5.33, 16.512], [9.53, 8.482, 6.256], [0.432, 0.506, 7.586], [6.58, 5.996, 5.97], [1.726, 0.815, 5.308], [2.009, 7.355, 10.684], [4.114, 5.325, 6.904], [0.811, 6.047, 8.597], [7.326, 1.817, 5.632], [7.769, 7.683, 11.428], [4.981, 9.914, 12.264], [4.346, 0.73, 11.611], [4.759, 8.396, 11.766], [1.43, 6.865, 7.345], [6.02, 2.947, 11.254], [1.761, 5.754, 6.194], [8.347, 4.685, 11.551], [0.915, 4.307, 10.395], [8.563, 4.352, 5.361], [3.563, 7.74, 12.689], [5.712, 1.647, 7.745], [4.262, 8.37, 10.187], [5.797, 2.002, 6.174], [8.764, 8.791, 12.079], [2.737, 7.598, 7.975], [9.898, 2.016, 5.666], [8.18, 3.085, 21.879], [9.654, 10.084, 23.263], [6.52, 6.779, 18.198], [9.656, 3.084, 23.264], [1.817, 8.334, 22.16], [8.926, 7.67, 16.723], [0.45, 4.832, 23.631], [2.93, 6.584, 21.876], [9.641, 8.586, 19.563], [5.651, 6.586, 21.682], [8.509, 1.336, 23.692], [3.258, 4.834, 23.69], [8.178, 6.587, 21.88], [4.026, 3.84, 14.942], [5.24, 3.119, 19.533], [3.263, 8.345, 17.592], [0.449, 8.335, 23.634], [8.871, 6.226, 19.063], [5.65, 10.084, 21.682], [5.614, 10.088, 19.587], [4.268, 4.733, 20.054], [0.282, 6.704, 19.52], [0.403, 3.084, 21.676], [5.698, 1.334, 23.639], [2.932, 3.084, 21.875], [8.509, 8.336, 23.692], [4.404, 3.083, 23.266], [4.339, 1.171, 19.266], [7.067, 1.336, 22.167], [3.256, 1.335, 23.689], [3.54, 6.404, 18.29], [3.215, 7.182, 15.932], [7.068, 4.835, 22.166], [2.108, 10.029, 17.949], [5.114, 6.51, 19.646], [0.545, 10.08, 19.422], [0.401, 10.083, 21.677], [6.708, 2.93, 17.914], [0.401, 6.585, 21.677], [8.51, 4.837, 23.691], [8.036, 8.202, 18.444], [7.065, 8.336, 22.169], [1.819, 4.833, 22.16], [9.623, 1.249, 19.849], [5.55, 3.056, 16.065], [2.908, 1.486, 17.728], [9.195, 3.457, 18.443], [4.401, 10.084, 23.267], [4.354, 8.506, 19.374], [7.176, 10.128, 18.219], [1.091, 4.842, 19.939], [7.549, 4.988, 18.047], [1.818, 1.335, 22.16], [9.654, 6.585, 23.263], [6.761, 4.71, 19.894], [5.698, 4.834, 23.636], [3.956, 3.28, 17.755], [4.401, 6.583, 23.266], [5.653, 3.084, 21.682], [8.19, 1.441, 18.508], [0.131, 2.893, 14.702], [9.49, 10.338, 15.209], [3.256, 8.334, 23.688], [6.805, 8.391, 20.14], [0.449, 1.335, 23.631], [6.796, 1.422, 20.063], [4.813, 9.346, 16.863], [2.434, 1.496, 15.72], [0.337, 2.956, 19.62], [2.929, 10.085, 21.876], [8.178, 10.085, 21.879], [5.697, 8.334, 23.641], [1.494, 5.584, 12.642], [9.564, 0.398, 16.414], [8.913, 1.69, 16.471], [4.988, 3.886, 10.427], [5.75, 4.966, 16.682], [1.737, 4.428, 15.988], [9.756, 6.616, 16.865], [2.179, 2.97, 14.592], [3.568, 5.372, 16.519], [6.402, 10.323, 15.292], [1.584, 8.298, 19.96], [3.292, 5.343, 9.644], [4.847, 1.139, 16.528], [10.354, 3.594, 16.471], [6.98, 2.612, 14.822], [0.498, 6.682, 17.478], [5.372, 10.402, 16.191], [7.877, 0.896, 14.482], [9.861, 10.438, 17.662], [1.12, 2.581, 17.787], [4.096, 4.868, 10.639], [1.676, 1.359, 19.975]]}, "structure_after_r2SCAN": {"cell_angstrom": [10.5, 10.5, 29.0], "elements": "O O O Si O Si Si Si Si O O O Si O O Si O O Si O Si O O Si O Si O Si O Si O O O O O Si O O Si O Si O O O O O O Si O O O O O O O Si O Si Si Si Si O Si O O O O O Si O O O O Hf O Hf Hf O O O O O O O O O Hf Hf O O O Hf O Hf O O O O Hf O Hf O O O Hf O Hf Hf O O O O Hf Hf Hf O Hf Hf O Hf O O O Hf Hf Hf O O O Hf O Hf O O O O O O O O Hf O O O O B O O O O B Zr Zr O O O O Zr O O B Zr O O B O", "tags": "1010011110010111110000110000100011111101010100100001000111101011010101002212212212222111212111222221221121112122122111121111221212211121211112221111111111111111111111", "positions_angstrom": [[3.872, 5.434, 11.865], [8.64, 5.703, 7.588], [2.11, 9.738, 9.252], [5.654, 4.928, 6.778], [6.681, 10.021, 8.888], [5.958, 0.946, 9.158], [0.719, 4.268, 11.968], [2.661, 6.568, 11.974], [1.766, 4.912, 9.226], [6.353, 4.644, 8.225], [8.553, 8.902, 7.47], [1.468, 2.811, 12.304], [1.719, 0.686, 8.569], [8.19, 0.768, 12.421], [8.292, 6.237, 11.882], [9.145, 10.315, 11.554], [4.557, 0.719, 9.976], [0.177, 0.364, 11.818], [2.967, 1.622, 6.0], [2.766, 3.223, 5.689], [8.082, 9.222, 8.967], [2.188, 3.916, 8.058], [7.845, 7.843, 9.796], [1.389, 1.343, 11.452], [8.873, 7.211, 5.441], [7.969, 4.474, 8.435], [9.904, 9.843, 5.429], [2.728, 4.519, 6.642], [9.666, 4.128, 12.29], [0.227, 0.651, 5.97], [0.451, 7.987, 6.81], [4.494, 1.259, 5.506], [5.105, 2.008, 12.222], [9.026, 10.188, 9.908], [8.437, 4.475, 9.948], [2.772, 8.267, 9.496], [1.425, 1.635, 9.856], [6.211, 7.704, 11.867], [8.563, 2.838, 6.047], [2.781, 0.715, 11.965], [8.208, 5.837, 6.017], [6.75, 2.001, 10.127], [2.876, 1.287, 7.594], [7.061, 3.846, 12.055], [8.455, 3.114, 7.661], [5.592, 3.574, 5.913], [9.322, 5.315, 16.442], [9.53, 8.482, 6.256], [0.432, 0.506, 7.586], [6.58, 5.996, 5.97], [1.726, 0.815, 5.308], [1.991, 7.37, 10.678], [4.114, 5.325, 6.904], [0.811, 6.047, 8.597], [7.326, 1.817, 5.632], [7.772, 7.678, 11.422], [4.986, 9.901, 12.242], [4.35, 0.715, 11.595], [4.759, 8.382, 11.758], [1.43, 6.865, 7.345], [6.014, 2.942, 11.246], [1.761, 5.754, 6.194], [8.342, 4.679, 11.551], [0.888, 4.289, 10.383], [8.563, 4.352, 5.361], [3.554, 7.74, 12.671], [5.712, 1.647, 7.745], [4.256, 8.36, 10.18], [5.797, 2.002, 6.174], [8.769, 8.791, 12.057], [2.737, 7.598, 7.975], [9.898, 2.016, 5.666], [8.24, 3.069, 21.808], [9.713, 10.068, 23.192], [6.608, 6.772, 18.098], [9.715, 3.068, 23.192], [1.876, 8.318, 22.089], [9.028, 7.656, 16.66], [0.509, 4.816, 23.56], [2.989, 6.568, 21.805], [9.703, 8.559, 19.506], [5.71, 6.57, 21.611], [8.568, 1.319, 23.621], [3.317, 4.818, 23.619], [8.238, 6.571, 21.808], [4.106, 3.791, 14.884], [5.311, 3.113, 19.469], [3.296, 8.308, 17.509], [0.508, 8.318, 23.563], [8.948, 6.211, 18.98], [5.709, 10.068, 21.611], [5.677, 10.069, 19.527], [4.354, 4.732, 19.969], [0.347, 6.682, 19.467], [0.463, 3.067, 21.604], [5.757, 1.317, 23.568], [2.991, 3.068, 21.804], [8.569, 8.32, 23.621], [4.463, 3.067, 23.195], [4.412, 1.152, 19.212], [7.126, 1.319, 22.096], [3.316, 1.319, 23.618], [3.635, 6.392, 18.222], [3.244, 7.119, 15.86], [7.128, 4.819, 22.094], [2.162, 10.006, 17.881], [5.212, 6.512, 19.567], [0.606, 10.051, 19.358], [0.46, 10.067, 21.605], [6.787, 2.909, 17.841], [0.461, 6.568, 21.606], [8.57, 4.82, 23.62], [8.109, 8.196, 18.362], [7.124, 8.319, 22.098], [1.878, 4.816, 22.089], [9.685, 1.231, 19.778], [5.62, 3.014, 16.016], [2.978, 1.448, 17.689], [9.272, 3.437, 18.363], [4.46, 10.067, 23.195], [4.425, 8.506, 19.269], [7.227, 10.113, 18.137], [1.151, 4.818, 19.868], [7.624, 4.976, 17.966], [1.877, 1.318, 22.088], [9.714, 6.568, 23.192], [6.835, 4.708, 19.81], [5.758, 4.817, 23.565], [4.027, 3.248, 17.687], [4.461, 6.566, 23.195], [5.712, 3.067, 21.61], [8.251, 1.423, 18.443], [0.214, 2.88, 14.63], [9.57, 10.304, 15.136], [3.316, 8.318, 23.617], [6.864, 8.362, 20.056], [0.508, 1.319, 23.56], [6.871, 1.404, 19.988], [4.828, 9.3, 16.73], [2.515, 1.448, 15.664], [0.399, 2.93, 19.551], [2.988, 10.068, 21.805], [8.237, 10.069, 21.808], [5.756, 8.318, 23.57], [1.473, 5.583, 12.607], [9.638, 0.359, 16.351], [8.988, 1.651, 16.394], [4.966, 3.88, 10.432], [5.817, 4.935, 16.619], [1.814, 4.39, 15.939], [9.855, 6.6, 16.807], [2.267, 2.92, 14.552], [3.648, 5.328, 16.478], [6.457, 10.293, 15.214], [1.655, 8.272, 19.88], [3.264, 5.337, 9.668], [4.921, 1.104, 16.487], [10.435, 3.572, 16.409], [7.067, 2.594, 14.773], [0.595, 6.668, 17.425], [5.419, 10.366, 16.116], [7.939, 0.871, 14.454], [9.923, 10.398, 17.598], [1.19, 2.553, 17.722], [4.077, 4.858, 10.658], [1.742, 1.338, 19.893]]}, "run_times": ["melt and quench of 2 cells with the learned potential PET-MAD, 64 runs (166 atoms): 2,030 to 6,661 s each on 4 vCPUs (AMD EPYC, Intel Xeon).", "r²SCAN relaxation, 127 runs (166 atoms): 93 to 760 s each on 16 vCPUs (AMD EPYC, Intel Xeon).", "HSE06 single point, 4 runs (166 atoms): 392 to 608 s each on 16 vCPUs (AMD EPYC)."]}